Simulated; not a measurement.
{"formula": "Na2S2O6·2H2O", "space_group": "Pnma", "property": "relaxed structure and formation energy", "method": {"name": "r²SCAN", "program": "dft", "known_error": "On oxides and halides in our tests, it missed measured formation enthalpies by 0.07 eV per atom and volumes by 1% on average. Its competing phases and elements may have used any of our builds. Put on one zero, their energies agreed within 0.13 meV per atom in nine of ten, but about one magnetic run in fifty ended in another state."}, "notes": ["The hull is built from a list of measured and predicted phases of these elements, in the same method. Most of those were relaxed by a learned potential and then loosely by DFT, which in a few left the potential's cell as it was.", "The formation energy leaves out zero-point energy, which matters with so much hydrogen.", "A label such as H1 counts that element's sites, in the structure's order.", "The formation energy is relative to bcc Na, H₂ molecules, orthorhombic S₈ and O₂ molecules.", "The relaxed crystal is itself among the listed phases, one from the Materials Project.", "The gap in r²SCAN is typically 20 to 30% too narrow, by our tests."], "caution": "Some of these results are doubtful; see the notes after them.", "structure": {"cell": {"a": 6.433, "b": 10.688, "c": 10.516}, "sites": [["Na", "8d", 0.0664, 0.0608, 0.1528], ["H", "8d", 0.184, 0.5671, 0.3914], ["H", "8d", 0.2139, 0.1232, 0.7713], ["S", "4c", 0.2499, 0.25, 0.5437], ["S", "4c", 0.4935, 0.25, 0.0907], ["O", "4c", 0.0867, 0.25, 0.2825], ["O", "4c", 0.1421, 0.25, 0.6666], ["O", "8d", 0.1188, 0.635, 0.561], ["O", "8d", 0.1343, 0.6353, 0.0194], ["O", "8d", 0.2516, 0.0443, 0.8113]], "relaxed_in": "r²SCAN", "before_relaxation": {"source": "a calculated one from the Materials Project", "space_group": "Pnma", "cell": {"a": 6.514, "b": 10.859, "c": 10.818}, "sites": [["Na", "8d", 0.0686, 0.0635, 0.1514], ["H", "8d", 0.1755, 0.5543, 0.3843], ["H", "8d", 0.2269, 0.1205, 0.7689], ["S", "4c", 0.2511, 0.25, 0.5425], ["S", "4c", 0.4964, 0.25, 0.0911], ["O", "4c", 0.0933, 0.25, 0.2861], ["O", "4c", 0.1469, 0.25, 0.6637], ["O", "8d", 0.1154, 0.6359, 0.5627], ["O", "8d", 0.1338, 0.6363, 0.0179], ["O", "8d", 0.2497, 0.0395, 0.8072]]}}, "values": {"formation_energy_eV_per_atom": -1.465, "energy_above_hull_meV_per_atom": 29, "cohesive_energy_eV_per_atom": 3.97, "band_gap_eV": 6.29, "gap_is_direct": true, "least_direct_gap_eV": 6.29, "density_g_per_cm3": 2.22, "volume_Å3_per_atom": 11.3, "magnetic_order": "none", "dimensions_of_bonding": 3, "is_polar": false, "nearest_neighbours_Å": {"H–O": 0.97, "S–O": 1.46, "Na–O": 2.33}, "neighbours": {"Na": "6 O at 2.33 to 2.56 Å [NaO₆ octahedron, uneven bonds, angles 79 to 111°]", "H1 and H2": "1 O at 0.97 Å, facing 1 O at 1.81 to 1.97 Å (O–H···O 166 to 168°)", "S1 and S2": "3 O at 1.46 to 1.47 Å and 1 S at 2.17 Å", "O1 and O4": "1 S at 1.46 Å and 2 Na at 2.36 to 2.56 Å", "O2": "1 S at 1.47 Å", "O3": "1 S at 1.46 Å and 1 Na at 2.38 Å", "O5": "2 H at 0.97 Å (105° apart) and 2 Na at 2.33 and 2.36 Å (Na–O–Na 109°)"}, "shortest_distances_of_other_pairs_Å": {"Na–Na": 3.57}, "lowest_mixture_of_other_formulas": [{"formula": "NaHSO4·H2O", "space_group": "Cc", "share_of_atoms": 0.5, "formation_energy_eV_per_atom": -1.448, "structure_is_from": "the Materials Project"}, {"formula": "Na3(HSO4)(SO4)", "space_group": "P2_1/c", "share_of_atoms": 0.35, "formation_energy_eV_per_atom": -1.796, "structure_is_from": "the Materials Project"}, {"formula": "(H5O2)2(SO4)·4H2O", "space_group": "Cc", "share_of_atoms": 0.129, "formation_energy_eV_per_atom": -1.096, "structure_is_from": "the Materials Project"}, {"formula": "S", "share_of_atoms": 0.021}], "energy_above_that_mixture_meV_per_atom": 29}, "measured": ["Measured: density 2.189 g/cm³.", "Measured: density 2.19 g/cm³.", "Measured: formation enthalpy -542.5 kcal/mol for Na2S2O6(H2O)2 (orthorhombic)."], "notes_on_the_results": {"notes": ["DFT reaches this structure both by itself and after a learned potential has taken the relaxation's first steps. No distortion of lower symmetry was looked for, except any that an order of spins or orbitals brings, so the crystal may be unstable against one.", "Through its 6 O, Na shares an edge with 1 Na, and corners with 3 Na (Na–O–Na 109 to 112°) and 4 S. Through its 3 O, each S shares corners with 4 Na.", "Learned potentials relaxed some other structures of this formula and put them higher, and DFT didn't calculate them, so one may still be lower.", "No moments survive from a start with parallel spins.", "The band gap is direct, at a point near k = (0.33, 0, 0). The valence bands are as high at Γ, to within 0.01 eV. Here k is in the reciprocal axes of the conventional cell."]}, "run_times": {"relaxation_and_ground_state": ["The learned potential PET-MAD, first guess at the structure, which DFT may not use (64 atoms): 22 s on 4 vCPUs (AMD EPYC).", "r²SCAN single point, 3 runs (64 atoms): from 15 s (54 k-points) to 19 s (16 k-points, spin-polarised) on 16 vCPUs (AMD EPYC), summing to 53 s.", "r²SCAN relaxation, 2 runs (64 atoms, 7 steps): 18 s (12 k-points) and 20 s (16 k-points) on 16 vCPUs (AMD EPYC).", "r²SCAN single point with band energies, 3 runs (64 atoms, 16 k-points): from 12 s (bands at 6 k-points) to 28 s (bands at 48 k-points) on 16 vCPUs (AMD EPYC), summing to 63 s.", "Together these used 43 vCPU-minutes."]}}